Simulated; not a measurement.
{"material": "RhGa on SiGe(001)", "family": "metallic compounds on silicon and germanium", "design": {"semiconductor": "SiGe", "face": "(001)", "contact": "RhGa"}, "name": "RhGa on SiGe(001)", "semiconductor": "SiGe", "semiconductor_face": "(001)", "contact": "RhGa", "contact_structure": "relaxed from COD 1540930", "contact_space_group": "Pm-3m", "spin": "none, so any magnetic order is left out", "terminating_element": null, "segregated_element": null, "method": "Periodic cells of alternating semiconductor and contact, each with two interfaces and its own orientation of the contact, which takes the strain. The learned potential PET-MAD chose each cell's endings and arrangement. Our DFT code then relaxed all but the semiconductor's middle in r²SCAN (PAW, 480 eV). A barrier joins r²SCAN's Fermi level to the bulk's HSE06 band edges through the electrostatic potential in that middle, with spin–orbit coupling in the valence edge. It and the interface energy are means of the cell's two interfaces. The interface energy is against the bulk semiconductor and the strained contact, whose strain energy is the learned potential's, at the chemical potentials given, which are in the middle of any range that is left free, and against the pure element for any added atoms. That with no reservoir has each cell at the potentials that favour it least, of those that the two crystals allow. A relaxation has settled once its forces are under 0.12 eV/Å and the next step promises under 0.03 eV, or once they are under 0.35 eV/Å and two steps have gained under 0.03 eV.", "check_against_measurements": {"summary": "This method failed its comparison with measurements on such contacts. Against published barriers of 12 compound contacts on Si and Ge, half of them sputtered nitrides and most with one reading, it was 0.30 eV off (root mean square). The difference between two contacts was 0.36 eV off, which is worse than the 0.26 eV of predicting none, and had the right sign in only 7 of 18 pairs that differ by 0.2 eV or more. Three of the nitrides, including the worst miss, had an amorphous layer at the interface, which the calculation lacks, but it fails without them too. SiGe and interface energies are unchecked. So these values are this method's, and aren't known to be a real contact's.", "properties": {}}, "notes": ["every interface is clean and at 0 K; the search lets the outer 3 to 4 Å of each crystal mix, which for a reactive metal can take up most or all of the contact, as that may be only 11 Å thick", "the search is short and can miss the lowest arrangement, and the barriers have no image lowering or band bending", "the k-mesh is shifted to leave out the zone's centre, so states at a band's very edge aren't sampled; a negative barrier means that the Fermi level lies in the band, and its size is rough", "VASP supplied the band edges' small steps from the k-mesh to the true extrema, and the spin–orbit shift", "SiGe is an ordered crystal, which stands for the alloy with equal parts"], "caution": "Some of these results are doubtful; see the notes after them.", "electron_barrier_eV": 0.75, "hole_barrier_eV": 0.29, "hse06_band_gap_eV": 1.03, "interface_energy_J_per_m2": 0.58, "interface_energy_with_no_reservoir_J_per_m2": 1.35, "values_are": "means over the cells", "cells_without_a_result": 0, "barrier_standard_error_eV": 0.1, "barrier_standard_error_is": "from the 0.14 eV by which such a contact's cells usually scatter", "chemical_potentials_against_the_elements_eV": {"Si": 0.01, "Ge": 0.01, "Rh": -0.73, "Ga": -0.73}, "cells": [{"contact_face": "(100)", "contact_strains_percent": [-2.7, -2.7], "area_angstrom2": 76.9, "formula": "Ga36Ge39Rh47Si44", "electron_barrier_eV": 0.71, "hole_barrier_eV": 0.32, "interface_energy_J_per_m2": 0.52, "depth_of_the_deepest_atom_whose_bonding_differs_from_the_bulks_angstrom": 5.6, "k_mesh": [4, 4, 1], "largest_force_eV_per_angstrom": 0.041, "relaxation_settled": true, "thickest_mixed_layer_angstrom": 1.9, "contact_atoms": 83, "contact_atoms_over_3.6_angstrom_from_the_semiconductors": 50, "structure_from_the_learned_potential": {"lattice_angstrom": [[3.921, 7.841, 0.0], [-7.841, 3.921, 0.0], [-0.154, 3.984, 37.14]], "species": ["Rh", "Rh", "Rh", "Rh", "Rh", "Rh", "Rh", "Rh", "Rh", "Ga", "Ga", "Ga", "Ga", "Ga", "Ga", "Ga", "Ga", "Ga", "Rh", "Rh", "Rh", "Rh", "Rh", "Rh", "Si", "Rh", "Si", "Si", "Si", "Ge", "Rh", "Si", "Ge", "Rh", "Rh", "Ge", "Ge", "Ge", "Si", "Si", "Si", "Si", "Si", "Ge", "Ge", "Ge", "Ge", "Ge", "Si", "Si", "Si", "Si", "Si", "Ge", "Ge", "Ge", "Ge", "Ge", "Si", "Si", "Si", "Si", "Si", "Ge", "Ge", "Ge", "Ge", "Ge", "Si", "Si", "Si", "Si", "Si", "Ge", "Ge", "Ge", "Ge", "Ge", "Si", "Si", "Si", "Si", "Si", "Ge", "Ge", "Ge", "Ge", "Ge", "Si", "Si", "Si", "Si", "Si", "Ge", "Ge", "Ge", "Ge", "Ge", "Si", "Si", "Si", "Si", "Si", "Rh", "Ge", "Ge", "Ge", "Ge", "Rh", "Si", "Si", "Si", "Si", "Rh", "Rh", "Rh", "Rh", "Rh", "Rh", "Rh", "Rh", "Ga", "Ga", "Ga", "Ga", "Ga", "Ga", "Ga", "Ga", "Ga", "Rh", "Rh", "Rh", "Rh", "Rh", "Rh", "Rh", "Rh", "Rh", "Ga", "Ga", "Ga", "Ga", "Ga", "Ga", "Ga", "Ga", "Ga", "Rh", "Rh", "Rh", "Rh", "Rh", "Rh", "Rh", "Rh", "Rh", "Ga", "Ga", "Ga", "Ga", "Ga", "Ga", "Ga", "Ga", "Ga"], "cartesian_positions_angstrom": [[-4.456, 3.185, -16.399], [-5.788, 7.127, -16.399], [-4.495, 9.732, -16.389], [-1.868, 1.874, -16.353], [-1.857, 8.395, -16.327], [-7.093, 4.516, -16.289], [-0.552, 4.521, -16.262], [-3.14, 5.815, -16.267], [0.725, 7.08, -16.154], [-2.465, 10.421, -14.905], [-2.559, 3.807, -14.812], [-3.948, 7.754, -14.778], [-5.006, 5.149, -14.775], [2.783, 7.723, -14.754], [0.099, 2.646, -14.732], [0.113, 9.049, -14.67], [1.424, 5.073, -14.616], [-1.213, 6.254, -14.417], [-2.044, 8.449, -13.36], [-1.815, 1.912, -13.21], [-6.845, 4.814, -13.192], [-4.396, 3.192, -13.01], [1.134, 7.06, -12.943], [-4.889, 8.779, -12.585], [-2.892, 10.35, -12.425], [0.253, 3.641, -12.24], [-2.252, 4.039, -12.174], [-5.511, 6.472, -12.144], [3.004, 7.922, -11.907], [-0.232, 8.605, -11.72], [-1.373, 6.129, -11.631], [-3.299, 7.431, -11.455], [0.918, 5.568, -10.984], [-3.99, 5.242, -10.783], [-6.837, 3.747, -10.514], [-0.026, 2.167, -10.368], [-3.898, 2.654, -10.204], [-3.87, 9.347, -10.082], [-2.131, 5.863, -9.35], [-5.686, 5.74, -9.17], [-1.939, 2.053, -8.965], [1.983, 5.798, -8.888], [-1.846, 9.932, -8.852], [-1.984, 7.763, -7.754], [-1.906, 4.045, -7.67], [-5.891, 7.7, -7.654], [1.925, 7.866, -7.639], [-5.905, 4.009, -7.496], [-0.054, 7.826, -6.275], [-3.864, 3.945, -6.236], [-3.911, 7.826, -6.278], [-0.049, 0.014, -6.213], [0.01, 3.913, -6.248], [-3.921, 1.96, -4.852], [-3.921, 5.881, -4.852], [-3.921, 9.802, -4.852], [0.0, 1.96, -4.852], [0.0, 5.881, -4.852], [1.96, 5.881, -3.465], [-1.96, 1.96, -3.465], [-1.96, 5.881, -3.465], [-1.96, 9.802, -3.465], [-5.881, 5.881, -3.465], [1.96, 7.841, -2.079], [-1.96, 3.921, -2.079], [-1.96, 7.841, -2.079], [-5.881, 3.921, -2.079], [1.96, 3.921, -2.079], [-3.921, 7.841, -0.693], [0.0, 0.0, -0.693], [0.0, 3.921, -0.693], [0.0, 7.841, -0.693], [-3.921, 3.921, -0.693], [-3.921, 9.802, 0.693], [0.0, 1.96, 0.693], [0.0, 5.881, 0.693], [-3.921, 1.96, 0.693], [-3.921, 5.881, 0.693], [-1.96, 5.881, 2.079], [-1.96, 9.802, 2.079], [-5.881, 5.881, 2.079], [1.96, 5.881, 2.079], [-1.96, 1.96, 2.079], [-1.96, 7.841, 3.465], [-5.881, 3.921, 3.465], [1.96, 3.921, 3.465], [1.96, 7.841, 3.465], [-1.96, 3.921, 3.465], [0.0, 3.921, 4.852], [0.0, 7.841, 4.852], [-3.921, 3.921, 4.852], [-3.921, 7.841, 4.852], [0.0, 0.0, 4.852], [-0.058, 5.879, 6.247], [-3.908, 1.948, 6.318], [-3.895, 5.92, 6.258], [-3.893, 9.78, 6.16], [-0.043, 1.98, 6.244], [-1.956, 8.914, 7.442], [-5.91, 6.009, 7.57], [1.989, 5.721, 7.538], [-1.955, 6.469, 7.67], [-1.936, 2.007, 7.756], [-3.601, 10.0, 8.725], [-5.846, 3.994, 8.818], [1.975, 7.71, 8.841], [-5.834, 7.856, 9.153], [-1.495, 3.421, 9.745], [-2.031, 5.954, 9.947], [-2.726, 8.202, 9.974], [0.162, 6.667, 10.079], [-4.091, 4.908, 10.097], [-3.932, 11.778, 10.38], [0.505, 4.533, 11.032], [-4.539, 7.117, 11.175], [-0.834, 8.298, 11.491], [1.89, 7.203, 11.522], [-5.906, 4.557, 11.55], [-0.7, 1.945, 11.592], [-3.346, 9.792, 11.583], [-3.202, 3.365, 11.595], [-5.364, 9.049, 12.845], [-6.551, 6.594, 12.884], [-1.306, 10.404, 12.957], [-0.113, 6.437, 12.975], [1.209, 9.131, 12.981], [-2.688, 7.727, 12.999], [-1.306, 3.995, 13.009], [-3.902, 5.27, 13.02], [-3.972, 11.768, 13.151], [-4.639, 7.182, 14.529], [0.617, 4.557, 14.552], [1.891, 7.145, 14.558], [-3.322, 9.766, 14.56], [-0.712, 8.462, 14.578], [-5.913, 4.573, 14.583], [-3.31, 3.258, 14.589], [-0.695, 1.966, 14.616], [-2.004, 5.864, 14.641], [-0.043, 6.509, 16.157], [-5.278, 9.121, 16.124], [-2.675, 7.829, 16.144], [-1.344, 3.908, 16.157], [-6.574, 6.529, 16.131], [-3.977, 5.22, 16.149], [1.255, 9.123, 16.1], [-3.967, 11.738, 16.119], [-1.36, 10.436, 16.1], [0.605, 4.554, 17.739], [-4.626, 7.17, 17.694], [-2.016, 5.86, 17.722], [-0.708, 1.94, 17.662], [-5.926, 4.55, 17.698], [-3.322, 3.243, 17.678], [1.911, 7.168, 17.656], [-3.311, 9.787, 17.677], [-0.702, 8.488, 17.682], [-0.064, 6.536, 19.26], [-5.262, 9.143, 19.254], [-2.639, 7.848, 19.251], [-1.391, 3.892, 19.27], [-6.594, 6.502, 19.25], [-3.968, 5.16, 19.282], [1.233, 9.157, 19.255], [-3.96, 11.742, 19.243], [-1.33, 10.443, 19.288]]}, "structure_relaxed_in_r2scan": {"lattice_angstrom": [[3.921, 7.841, 0.0], [-7.841, 3.921, 0.0], [-0.145, 3.964, 37.076]], "species": ["Rh", "Rh", "Rh", "Rh", "Rh", "Rh", "Rh", "Rh", "Rh", "Ga", "Ga", "Ga", "Ga", "Ga", "Ga", "Ga", "Ga", "Ga", "Rh", "Rh", "Rh", "Rh", "Rh", "Rh", "Si", "Rh", "Si", "Si", "Si", "Ge", "Rh", "Si", "Ge", "Rh", "Rh", "Ge", "Ge", "Ge", "Si", "Si", "Si", "Si", "Si", "Ge", "Ge", "Ge", "Ge", "Ge", "Si", "Si", "Si", "Si", "Si", "Ge", "Ge", "Ge", "Ge", "Ge", "Si", "Si", "Si", "Si", "Si", "Ge", "Ge", "Ge", "Ge", "Ge", "Si", "Si", "Si", "Si", "Si", "Ge", "Ge", "Ge", "Ge", "Ge", "Si", "Si", "Si", "Si", "Si", "Ge", "Ge", "Ge", "Ge", "Ge", "Si", "Si", "Si", "Si", "Si", "Ge", "Ge", "Ge", "Ge", "Ge", "Si", "Si", "Si", "Si", "Si", "Rh", "Ge", "Ge", "Ge", "Ge", "Rh", "Si", "Si", "Si", "Si", "Rh", "Rh", "Rh", "Rh", "Rh", "Rh", "Rh", "Rh", "Ga", "Ga", "Ga", "Ga", "Ga", "Ga", "Ga", "Ga", "Ga", "Rh", "Rh", "Rh", "Rh", "Rh", "Rh", "Rh", "Rh", "Rh", "Ga", "Ga", "Ga", "Ga", "Ga", "Ga", "Ga", "Ga", "Ga", "Rh", "Rh", "Rh", "Rh", "Rh", "Rh", "Rh", "Rh", "Rh", "Ga", "Ga", "Ga", "Ga", "Ga", "Ga", "Ga", "Ga", "Ga"], "cartesian_positions_angstrom": [[-4.464, 3.19, -16.353], [-5.798, 7.129, -16.38], [-4.501, 9.737, -16.359], [-1.873, 1.869, -16.298], [-1.87, 8.406, -16.34], [-7.102, 4.538, -16.231], [-0.552, 4.524, -16.248], [-3.153, 5.84, -16.26], [0.715, 7.094, -16.166], [-2.495, 10.414, -14.896], [-2.518, 3.832, -14.815], [-3.98, 7.77, -14.72], [-5.029, 5.177, -14.75], [2.767, 7.714, -14.716], [0.127, 2.663, -14.676], [0.139, 8.999, -14.596], [1.425, 5.096, -14.589], [-1.223, 6.309, -14.431], [-2.05, 8.506, -13.362], [-1.755, 1.893, -13.155], [-6.819, 4.858, -13.105], [-4.352, 3.228, -13.188], [1.13, 7.059, -12.909], [-4.906, 8.782, -12.525], [-2.766, 10.424, -12.377], [0.268, 3.692, -12.24], [-2.264, 4.036, -12.208], [-5.466, 6.524, -12.156], [3.031, 7.821, -11.878], [-0.268, 8.556, -11.664], [-1.381, 6.131, -11.651], [-3.27, 7.468, -11.423], [0.875, 5.599, -10.921], [-3.973, 5.2, -10.806], [-6.8, 3.758, -10.433], [-0.028, 2.169, -10.394], [-3.907, 2.645, -10.186], [-3.864, 9.356, -10.049], [-2.163, 5.878, -9.357], [-5.661, 5.735, -9.185], [-1.947, 2.035, -8.968], [1.991, 5.797, -8.858], [-1.84, 9.907, -8.787], [-1.99, 7.738, -7.728], [-1.911, 4.048, -7.682], [-5.901, 7.675, -7.651], [1.932, 7.867, -7.634], [-5.909, 4.022, -7.49], [-0.043, 7.821, -6.265], [-3.864, 3.943, -6.236], [-3.922, 7.826, -6.267], [-0.05, 0.014, -6.203], [-0.002, 3.909, -6.243], [-3.921, 1.96, -4.852], [-3.921, 5.881, -4.852], [-3.921, 9.802, -4.852], [0.0, 1.96, -4.852], [0.0, 5.881, -4.852], [1.96, 5.881, -3.465], [-1.96, 1.96, -3.465], [-1.96, 5.881, -3.465], [-1.96, 9.802, -3.465], [-5.881, 5.881, -3.465], [1.96, 7.841, -2.079], [-1.96, 3.921, -2.079], [-1.96, 7.841, -2.079], [-5.881, 3.921, -2.079], [1.96, 3.921, -2.079], [-3.921, 7.841, -0.693], [0.0, 0.0, -0.693], [0.0, 3.921, -0.693], [0.0, 7.841, -0.693], [-3.921, 3.921, -0.693], [-3.921, 9.802, 0.693], [0.0, 1.96, 0.693], [0.0, 5.881, 0.693], [-3.921, 1.96, 0.693], [-3.921, 5.881, 0.693], [-1.96, 5.881, 2.079], [-1.96, 9.802, 2.079], [-5.881, 5.881, 2.079], [1.96, 5.881, 2.079], [-1.96, 1.96, 2.079], [-1.96, 7.841, 3.465], [-5.881, 3.921, 3.465], [1.96, 3.921, 3.465], [1.96, 7.841, 3.465], [-1.96, 3.921, 3.465], [0.0, 3.921, 4.852], [0.0, 7.841, 4.852], [-3.921, 3.921, 4.852], [-3.921, 7.841, 4.852], [0.0, 0.0, 4.852], [-0.045, 5.877, 6.247], [-3.909, 1.954, 6.316], [-3.88, 5.921, 6.265], [-3.876, 9.784, 6.166], [-0.043, 1.981, 6.233], [-1.955, 8.919, 7.416], [-5.921, 5.997, 7.563], [1.989, 5.694, 7.538], [-1.938, 6.471, 7.67], [-1.93, 2.012, 7.75], [-3.586, 9.975, 8.757], [-5.798, 3.959, 8.792], [1.968, 7.702, 8.837], [-5.882, 7.836, 9.161], [-1.52, 3.419, 9.758], [-2.029, 5.974, 9.963], [-2.745, 8.193, 10.008], [0.171, 6.651, 10.099], [-4.076, 4.866, 10.117], [-3.907, 11.771, 10.382], [0.447, 4.51, 11.026], [-4.532, 7.104, 11.194], [-0.833, 8.289, 11.497], [1.908, 7.191, 11.54], [-5.899, 4.537, 11.587], [-0.704, 1.912, 11.584], [-3.353, 9.795, 11.62], [-3.182, 3.349, 11.63], [-5.381, 9.025, 12.826], [-6.562, 6.597, 12.859], [-1.299, 10.388, 12.969], [-0.12, 6.42, 12.966], [1.21, 9.113, 12.984], [-2.683, 7.708, 12.994], [-1.29, 3.982, 13.022], [-3.891, 5.265, 13.019], [-3.967, 11.755, 13.162], [-4.637, 7.174, 14.508], [0.625, 4.554, 14.557], [1.897, 7.134, 14.552], [-3.31, 9.757, 14.59], [-0.708, 8.448, 14.586], [-5.907, 4.562, 14.591], [-3.307, 3.244, 14.613], [-0.691, 1.96, 14.597], [-2.003, 5.854, 14.661], [-0.04, 6.492, 16.142], [-5.274, 9.105, 16.113], [-2.676, 7.814, 16.139], [-1.337, 3.897, 16.151], [-6.571, 6.524, 16.114], [-3.974, 5.212, 16.138], [1.262, 9.113, 16.088], [-3.966, 11.73, 16.106], [-1.352, 10.425, 16.098], [0.606, 4.544, 17.729], [-4.62, 7.158, 17.687], [-2.016, 5.849, 17.714], [-0.703, 1.927, 17.63], [-5.923, 4.548, 17.664], [-3.315, 3.235, 17.68], [1.916, 7.154, 17.624], [-3.305, 9.777, 17.676], [-0.695, 8.467, 17.667], [-0.065, 6.516, 19.245], [-5.264, 9.124, 19.241], [-2.64, 7.832, 19.244], [-1.373, 3.882, 19.258], [-6.6, 6.503, 19.231], [-3.965, 5.159, 19.27], [1.245, 9.138, 19.228], [-3.968, 11.74, 19.213], [-1.329, 10.427, 19.255]]}}, {"contact_face": "(100)", "contact_strains_percent": [3.2, 3.2], "area_angstrom2": 76.9, "formula": "Ga32Ge45Rh41Si47", "electron_barrier_eV": 0.78, "hole_barrier_eV": 0.25, "interface_energy_J_per_m2": 0.65, "rough_electron_barriers_at_the_semiconductors_upper_and_lower_faces_from_the_field_in_its_middle_eV": [0.68, 0.89], "k_mesh": [4, 4, 1], "largest_force_eV_per_angstrom": 0.08, "relaxation_settled": true, "thickest_mixed_layer_angstrom": 1.6, "contact_atoms": 73, "contact_atoms_over_3.6_angstrom_from_the_semiconductors": 44, "structure_from_the_learned_potential": {"lattice_angstrom": [[3.921, 7.841, 0.0], [-7.841, 3.921, 0.0], [0.269, -2.393, 38.468]], "species": ["Rh", "Rh", "Rh", "Rh", "Rh", "Rh", "Rh", "Rh", "Ga", "Ga", "Ga", "Ga", "Ga", "Ga", "Ga", "Ga", "Rh", "Rh", "Rh", "Rh", "Rh", "Rh", "Rh", "Si", "Si", "Si", "Rh", "Ge", "Ge", "Ge", "Ge", "Ge", "Si", "Si", "Si", "Si", "Si", "Ge", "Ge", "Ge", "Ge", "Ge", "Si", "Si", "Si", "Si", "Si", "Ge", "Ge", "Ge", "Ge", "Ge", "Si", "Si", "Si", "Si", "Si", "Ge", "Ge", "Ge", "Ge", "Ge", "Si", "Si", "Si", "Si", "Si", "Ge", "Ge", "Ge", "Ge", "Ge", "Si", "Si", "Si", "Si", "Si", "Ge", "Ge", "Ge", "Ge", "Ge", "Si", "Si", "Si", "Si", "Si", "Ge", "Ge", "Ge", "Ge", "Ge", "Si", "Si", "Si", "Si", "Si", "Ge", "Ge", "Ge", "Ge", "Ge", "Si", "Si", "Si", "Si", "Si", "Ge", "Rh", "Ge", "Ge", "Ge", "Si", "Ge", "Si", "Si", "Si", "Rh", "Rh", "Rh", "Rh", "Rh", "Rh", "Rh", "Rh", "Ga", "Ga", "Ga", "Ga", "Ga", "Ga", "Ga", "Ga", "Rh", "Rh", "Rh", "Rh", "Rh", "Rh", "Rh", "Rh", "Ga", "Ga", "Ga", "Ga", "Ga", "Ga", "Ga", "Ga", "Rh", "Rh", "Rh", "Rh", "Rh", "Rh", "Rh", "Rh", "Ga", "Ga", "Ga", "Ga", "Ga", "Ga", "Ga", "Ga"], "cartesian_positions_angstrom": [[-1.923, 4.248, -15.699], [-2.897, 7.2, -15.68], [-5.846, 6.198, -15.71], [-3.878, 10.133, -15.631], [1.014, 5.25, -15.624], [-4.842, 3.256, -15.603], [-0.909, 1.314, -15.573], [0.072, 8.169, -15.539], [-4.929, 8.123, -14.277], [0.116, 3.306, -14.219], [-6.728, 4.22, -14.181], [-0.981, 6.268, -14.101], [-4.103, 5.21, -14.082], [-1.864, 9.058, -13.99], [2.034, 7.305, -13.978], [-2.843, 2.166, -13.981], [-2.006, 4.278, -12.915], [-3.126, 7.099, -12.832], [-3.897, 10.018, -12.788], [1.01, 5.256, -12.682], [-0.514, 1.439, -12.658], [-4.806, 3.132, -12.617], [0.045, 8.082, -12.563], [-4.956, 8.08, -11.63], [-0.227, 3.659, -11.599], [-6.843, 3.914, -11.524], [-5.296, 5.74, -11.359], [-3.028, 5.37, -11.011], [-0.155, 9.622, -10.621], [0.246, 6.456, -10.602], [-3.894, 9.831, -10.222], [-0.19, 1.868, -10.116], [-1.685, 5.877, -9.135], [-5.87, 5.87, -9.126], [-2.245, 1.934, -8.999], [-1.905, 9.712, -8.982], [1.957, 6.049, -8.974], [-1.935, 3.936, -7.688], [1.945, 3.948, -7.718], [-5.836, 3.922, -7.669], [-1.974, 7.759, -7.633], [1.919, 7.909, -7.517], [-0.047, 7.83, -6.198], [-3.892, 3.941, -6.262], [-3.953, 7.831, -6.27], [0.034, 0.017, -6.244], [0.013, 3.908, -6.27], [-3.921, 1.96, -4.852], [-3.921, 5.881, -4.852], [-3.921, 9.802, -4.852], [0.0, 1.96, -4.852], [0.0, 5.881, -4.852], [1.96, 5.881, -3.465], [-1.96, 1.96, -3.465], [-1.96, 5.881, -3.465], [-1.96, 9.802, -3.465], [-5.881, 5.881, -3.465], [1.96, 7.841, -2.079], [-1.96, 3.921, -2.079], [-1.96, 7.841, -2.079], [-5.881, 3.921, -2.079], [1.96, 3.921, -2.079], [-3.921, 7.841, -0.693], [0.0, 0.0, -0.693], [0.0, 3.921, -0.693], [0.0, 7.841, -0.693], [-3.921, 3.921, -0.693], [-3.921, 9.802, 0.693], [0.0, 1.96, 0.693], [0.0, 5.881, 0.693], [-3.921, 1.96, 0.693], [-3.921, 5.881, 0.693], [-1.96, 5.881, 2.079], [-1.96, 9.802, 2.079], [-5.881, 5.881, 2.079], [1.96, 5.881, 2.079], [-1.96, 1.96, 2.079], [-1.96, 7.841, 3.465], [-5.881, 3.921, 3.465], [1.96, 3.921, 3.465], [1.96, 7.841, 3.465], [-1.96, 3.921, 3.465], [0.0, 3.921, 4.852], [0.0, 7.841, 4.852], [-3.921, 3.921, 4.852], [-3.921, 7.841, 4.852], [0.0, 0.0, 4.852], [0.068, 5.873, 6.249], [-3.93, 1.966, 6.26], [-3.974, 5.892, 6.233], [-3.884, 9.791, 6.248], [-0.047, 1.956, 6.23], [-1.96, 5.905, 7.543], [-5.965, 5.886, 7.634], [-1.98, 1.942, 7.663], [-1.951, 9.791, 7.691], [2.05, 5.817, 7.695], [-1.915, 3.98, 8.928], [-1.902, 7.786, 9.023], [1.917, 7.813, 9.046], [-5.935, 3.944, 9.039], [-5.811, 7.746, 9.163], [-3.884, 4.377, 10.193], [-0.011, 4.637, 10.27], [3.855, 7.851, 10.461], [0.058, 7.072, 10.491], [-3.934, 6.763, 10.533], [-4.086, 9.544, 11.428], [-2.051, 7.953, 11.496], [-3.901, 3.252, 12.358], [-0.757, 4.036, 12.485], [1.282, 7.697, 12.618], [-0.132, 0.871, 12.71], [-4.849, 6.135, 12.701], [-2.139, 9.82, 13.036], [-1.499, 6.355, 13.078], [-5.513, 8.529, 13.089], [-2.057, 2.181, 13.536], [-5.91, 4.218, 13.795], [0.775, 2.88, 13.938], [-4.306, 10.453, 13.974], [-3.066, 4.864, 14.078], [-0.575, 8.384, 14.104], [-3.316, 7.722, 14.098], [0.646, 5.776, 14.179], [-3.677, 2.791, 15.467], [-0.84, 3.887, 15.504], [1.413, 7.763, 15.542], [0.236, 0.891, 15.547], [-4.721, 5.874, 15.572], [-2.536, 9.702, 15.625], [2.359, 4.742, 15.687], [-1.596, 6.656, 15.693], [-1.657, 1.849, 16.929], [-5.548, 3.819, 16.954], [3.278, 6.795, 17.023], [1.257, 2.836, 17.015], [-0.645, 8.739, 17.038], [-3.592, 7.724, 17.051], [-2.642, 4.766, 17.038], [0.324, 5.762, 17.115], [-1.628, 6.74, 18.524], [-0.687, 3.822, 18.48], [2.284, 4.8, 18.522], [-4.61, 5.782, 18.47], [-3.618, 2.834, 18.464], [1.305, 7.73, 18.489], [0.313, 0.889, 18.463], [-2.61, 9.7, 18.486], [-2.649, 4.793, 19.918], [-1.656, 1.856, 19.869], [1.274, 2.854, 19.933], [-5.587, 3.823, 19.878], [-0.648, 8.701, 19.945], [0.328, 5.774, 20.013], [3.267, 6.761, 19.953], [-3.598, 7.736, 19.932], [-1.638, 6.753, 21.448], [-0.681, 3.819, 21.411], [2.293, 4.809, 21.448], [-4.593, 5.794, 21.359], [-3.599, 2.824, 21.386], [1.311, 7.728, 21.442], [0.289, 0.9, 21.37], [-2.618, 9.668, 21.383]]}, "structure_relaxed_in_r2scan": {"lattice_angstrom": [[3.921, 7.841, 0.0], [-7.841, 3.921, 0.0], [0.252, -2.396, 38.435]], "species": ["Rh", "Rh", "Rh", "Rh", "Rh", "Rh", "Rh", "Rh", "Ga", "Ga", "Ga", "Ga", "Ga", "Ga", "Ga", "Ga", "Rh", "Rh", "Rh", "Rh", "Rh", "Rh", "Rh", "Si", "Si", "Si", "Rh", "Ge", "Ge", "Ge", "Ge", "Ge", "Si", "Si", "Si", "Si", "Si", "Ge", "Ge", "Ge", "Ge", "Ge", "Si", "Si", "Si", "Si", "Si", "Ge", "Ge", "Ge", "Ge", "Ge", "Si", "Si", "Si", "Si", "Si", "Ge", "Ge", "Ge", "Ge", "Ge", "Si", "Si", "Si", "Si", "Si", "Ge", "Ge", "Ge", "Ge", "Ge", "Si", "Si", "Si", "Si", "Si", "Ge", "Ge", "Ge", "Ge", "Ge", "Si", "Si", "Si", "Si", "Si", "Ge", "Ge", "Ge", "Ge", "Ge", "Si", "Si", "Si", "Si", "Si", "Ge", "Ge", "Ge", "Ge", "Ge", "Si", "Si", "Si", "Si", "Si", "Ge", "Rh", "Ge", "Ge", "Ge", "Si", "Ge", "Si", "Si", "Si", "Rh", "Rh", "Rh", "Rh", "Rh", "Rh", "Rh", "Rh", "Ga", "Ga", "Ga", "Ga", "Ga", "Ga", "Ga", "Ga", "Rh", "Rh", "Rh", "Rh", "Rh", "Rh", "Rh", "Rh", "Ga", "Ga", "Ga", "Ga", "Ga", "Ga", "Ga", "Ga", "Rh", "Rh", "Rh", "Rh", "Rh", "Rh", "Rh", "Rh", "Ga", "Ga", "Ga", "Ga", "Ga", "Ga", "Ga", "Ga"], "cartesian_positions_angstrom": [[-1.895, 4.262, -15.704], [-2.868, 7.227, -15.668], [-5.823, 6.202, -15.715], [-3.863, 10.148, -15.609], [1.03, 5.26, -15.608], [-4.831, 3.254, -15.558], [-0.904, 1.33, -15.566], [0.081, 8.186, -15.509], [-4.919, 8.118, -14.251], [0.182, 3.278, -14.172], [-6.719, 4.254, -14.135], [-0.968, 6.291, -14.086], [-4.094, 5.209, -14.044], [-1.866, 9.079, -13.93], [2.026, 7.322, -13.942], [-2.834, 2.189, -13.941], [-1.935, 4.298, -12.918], [-3.117, 7.089, -12.819], [-3.934, 10.036, -12.779], [0.992, 5.258, -12.693], [-0.567, 1.446, -12.65], [-4.766, 3.14, -12.572], [0.044, 8.099, -12.527], [-4.949, 8.077, -11.627], [-0.213, 3.671, -11.535], [-6.86, 3.931, -11.505], [-5.334, 5.741, -11.394], [-3.098, 5.295, -11.024], [-0.18, 9.628, -10.594], [0.228, 6.406, -10.598], [-3.914, 9.859, -10.207], [-0.201, 1.9, -10.073], [-1.718, 5.842, -9.146], [-5.867, 5.865, -9.121], [-2.27, 1.934, -8.983], [-1.921, 9.709, -8.962], [1.932, 6.037, -8.95], [-1.938, 3.927, -7.667], [1.949, 3.928, -7.707], [-5.839, 3.924, -7.668], [-1.98, 7.744, -7.638], [1.909, 7.903, -7.509], [-0.055, 7.826, -6.198], [-3.904, 3.938, -6.252], [-3.952, 7.832, -6.263], [0.031, 0.02, -6.243], [0.016, 3.904, -6.261], [-3.921, 1.96, -4.852], [-3.921, 5.881, -4.852], [-3.921, 9.802, -4.852], [0.0, 1.96, -4.852], [0.0, 5.881, -4.852], [1.96, 5.881, -3.465], [-1.96, 1.96, -3.465], [-1.96, 5.881, -3.465], [-1.96, 9.802, -3.465], [-5.881, 5.881, -3.465], [1.96, 7.841, -2.079], [-1.96, 3.921, -2.079], [-1.96, 7.841, -2.079], [-5.881, 3.921, -2.079], [1.96, 3.921, -2.079], [-3.921, 7.841, -0.693], [0.0, 0.0, -0.693], [0.0, 3.921, -0.693], [0.0, 7.841, -0.693], [-3.921, 3.921, -0.693], [-3.921, 9.802, 0.693], [0.0, 1.96, 0.693], [0.0, 5.881, 0.693], [-3.921, 1.96, 0.693], [-3.921, 5.881, 0.693], [-1.96, 5.881, 2.079], [-1.96, 9.802, 2.079], [-5.881, 5.881, 2.079], [1.96, 5.881, 2.079], [-1.96, 1.96, 2.079], [-1.96, 7.841, 3.465], [-5.881, 3.921, 3.465], [1.96, 3.921, 3.465], [1.96, 7.841, 3.465], [-1.96, 3.921, 3.465], [0.0, 3.921, 4.852], [0.0, 7.841, 4.852], [-3.921, 3.921, 4.852], [-3.921, 7.841, 4.852], [0.0, 0.0, 4.852], [0.062, 5.876, 6.262], [-3.937, 1.964, 6.256], [-3.97, 5.895, 6.236], [-3.9, 9.79, 6.245], [-0.044, 1.954, 6.221], [-1.968, 5.89, 7.556], [-5.962, 5.885, 7.621], [-1.983, 1.931, 7.635], [-1.972, 9.797, 7.68], [2.047, 5.822, 7.703], [-1.906, 3.953, 8.92], [-1.854, 7.794, 9.03], [1.914, 7.825, 9.048], [-5.938, 3.945, 9.026], [-5.818, 7.732, 9.173], [-3.882, 4.351, 10.175], [-0.022, 4.624, 10.276], [3.861, 7.886, 10.458], [0.072, 7.059, 10.5], [-3.938, 6.733, 10.516], [-4.057, 9.587, 11.425], [-2.051, 7.955, 11.492], [-3.911, 3.224, 12.339], [-0.79, 4.031, 12.503], [1.322, 7.681, 12.652], [-0.12, 0.901, 12.714], [-4.809, 6.141, 12.717], [-2.113, 9.827, 13.022], [-1.5, 6.358, 13.06], [-5.502, 8.544, 13.046], [-2.054, 2.177, 13.593], [-5.897, 4.22, 13.818], [0.79, 2.881, 13.924], [-4.315, 10.477, 13.97], [-3.073, 4.872, 14.07], [-0.563, 8.37, 14.114], [-3.303, 7.748, 14.078], [0.639, 5.751, 14.173], [-3.71, 2.793, 15.436], [-0.849, 3.896, 15.464], [1.438, 7.767, 15.512], [0.218, 0.908, 15.516], [-4.73, 5.903, 15.545], [-2.512, 9.705, 15.586], [2.404, 4.734, 15.64], [-1.593, 6.651, 15.659], [-1.67, 1.885, 16.9], [-5.552, 3.843, 16.913], [3.295, 6.781, 16.994], [1.243, 2.858, 16.995], [-0.632, 8.703, 17.028], [-3.546, 7.727, 17.038], [-2.656, 4.772, 17.003], [0.377, 5.782, 17.088], [-1.619, 6.729, 18.505], [-0.69, 3.848, 18.449], [2.3, 4.789, 18.502], [-4.612, 5.804, 18.441], [-3.631, 2.832, 18.432], [1.324, 7.74, 18.469], [0.304, 0.896, 18.431], [-2.599, 9.701, 18.459], [-2.661, 4.795, 19.892], [-1.658, 1.874, 19.834], [1.27, 2.855, 19.921], [-5.588, 3.83, 19.832], [-0.647, 8.707, 19.95], [0.326, 5.784, 20.001], [3.267, 6.752, 19.936], [-3.59, 7.736, 19.931], [-1.637, 6.761, 21.438], [-0.681, 3.833, 21.389], [2.285, 4.815, 21.441], [-4.596, 5.796, 21.347], [-3.598, 2.831, 21.377], [1.309, 7.738, 21.429], [0.291, 0.897, 21.352], [-2.617, 9.678, 21.376]]}}], "notes_on_the_results": {"notes": ["in all of its cells the two crystals have mixed, so the interface isn't abrupt: the barrier there is that of the mixed layer found, and not of the contact's own crystal and face, and the interface energy includes the heat of that reaction, as far as this thin cell and short search let it go", "the search could add or remove atoms at the chemical potentials given, as if from a reservoir, and the interface energy includes what that gained; had the two crystals been their only source, with pure elements left over, the same cells would give 1.35 J/m², or less if those elements reacted in turn"]}, "run_times": ["structure search with the learned potential PET-MAD, 4 runs (127 to 171 atoms): 652 to 818 s each on 16 vCPUs (AMD EPYC).", "r²SCAN relaxation in our DFT code, 2 runs (165 to 166 atoms): 342 to 566 s each on 16 vCPUs (AMD EPYC, Intel Xeon).", "r²SCAN single point in our DFT code (166 atoms): 217 s on 60 vCPUs (AMD EPYC).", "r²SCAN single point in our DFT code (165 atoms): 208 s on 60 vCPUs (Intel Xeon)."]}